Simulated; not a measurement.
{"step": "MoO2Cl* → MoO2* + Cl*", "face": "tetragonal MoSi₂(110)", "about": "Part of a network of reactions for the thermal atomic layer deposition of MoSi2 on itself. The slab was cut from the crystal at rev-vdW-DF2's lattice (a = 3.215, c = 7.867 Å), and is 6.8 Å thick, with its lowest 50% of atoms held and Mo and Si outermost. In rev-vdW-DF2 its surface energy is 8% above that of the lowest face that was tried, (112), at chemical potentials midway between those of the film's equilibria with its two neighbouring solids. In rev-vdW-DF2's tests of this slab with Cl, CO and an adatom, a finer k-mesh than the energies' moved an energy of adsorption by up to 0.005 eV (0.2%), a wider cell (where the site was the same) by 0.007 eV (0.3%), and more held layers by 0.04 eV (2.1%), where the percentages are of those energies' mean size. The film is taken to be this form of the crystal, though it may grow in another, or be amorphous.", "method": "Plane-wave PAW DFT in our DFT code. rev-vdW-DF2 made the structures and vibrations, from starts that learned potentials proposed, and r²SCAN+rVV10, optB88-vdW and RPBE are single points on those structures. optB88-vdW is close kin to rev-vdW-DF2, so their agreement shows little, and RPBE has no dispersion, so it binds large fragments too weakly. A star marks what is adsorbed. Each fragment is alone in its cell on a clean face, where a film that grows is crowded and rough. Energies are electronic, with no zero-point energy unless they say so. The slab is Mo28Si56, with its lowest 42 atoms held, in a cell of 1.25 nm² by 22.5 Å, with a dipole correction. Its k-mesh is 2×2 shifted for structures and 3×3 for energies, which are extrapolated from a Gaussian smearing of 0.2 eV. Each energy had a search for lower electronic states. rev-vdW-DF2's also tested for a magnet, and the other methods have spin only where it found one. Wavenumbers are with the slab held still, so by the reduced mass the stretch of a bond to one of its atoms is too low, by up to about half where that atom is much the lighter. Reactants and products are each at their lowest found, and apart, from runs that aren't among those timed here. Atoms count as bonded within 1.22 times the sum of their covalent radii plus 0.1 Å, and hollows of different stacking aren't told apart.", "search": "The learned potential PET-MAD began 18 scans and 40 guesses with the bonds half made, and refined the lowest, which it also tried at 24 other places. Another learned potential climbed from 32 copies of the lowest tops. DFT tried 4 of the lowest paths, and a lower one may exist. Moves between sites and conformers are taken to be faster than the step. One calculator jumped between all these structures, which is the likely cause of any warning on its trajectory's energy.", "known_errors": ["Against 15 barriers of small molecules on Ru, Rh, Ir and NiAl, derived from measurements (three are those of functionals that match molecular beams, one of them RPBE), the mean absolute error was 0.41 eV (46% of the mean size) in rev-vdW-DF2, 0.50 (55%) in r²SCAN+rVV10, 0.35 (39%) in optB88-vdW and 0.16 (18%) in RPBE. On average rev-vdW-DF2 put the 7 from the gas 0.56 eV (77%) too low, the 5 splittings on the surface 0.29 eV (31%) too low and the 3 recombinations 0.28 eV (22%) too high. In rev-vdW-DF2, 29 differences between them of over 0.2 eV (0.87 on average) were 58% off, and 86% had the right sign. So rev-vdW-DF2 missed our pass mark (0.2 eV and 25%, with differences under 50% off and 85% right in sign). RPBE met it. Trends between faces are barely tested. No measured case had a halogen, a precursor or a large ligand, or was on Mo or a silicide.", "In all 26 whole reactions that were checked against tabulated enthalpies (of metal halides, carbonyls and RuO₄), all four methods put the way from the gaseous precursor to the film too far uphill, by a mean 1.6 to 1.9 eV a molecule (47% to 57% of the mean size). Their spread doesn't show this error, and how it's shared among the steps is unknown.", "A random 162 steps were searched again on PET-MAD alone, about three times as hard and from another seed. In rev-vdW-DF2 its top was over 0.1 eV lower (about 14% of a typical barrier) in 24, and that much higher in 11. Only 10 of the lower ones were converged saddles that lead to the products, and those were at most 0.5 eV lower.", "As a test of the program alone, VASP made r²SCAN+rVV10 single points on the same structures for 1099 steps of smaller fragments without spin. Its barriers differed from our DFT code's by a mean 0.004 eV (0.6% of their mean size), and by at most 0.03."], "outcome": "The top is a saddle that was converged on DFT's forces, with a negative curvature along its mode. DFT relaxations from its two sides gave the structures before and after it. Those could stop at 0.05 eV/Å, so either may be a shelf and no true minimum. The saddle's mode hardly changes the reacting Mo–Cl distance, so it's mainly another motion, such as a turn, a slide or an approach to the slab.", "top_above_the_reactants_eV": {"r²SCAN+rVV10": 0.91, "optB88-vdW": 0.76, "RPBE": 0.87}, "reaction_energy_eV": {"rev-vdW-DF2": 0.03, "r²SCAN+rVV10": 0.03, "optB88-vdW": 0.0, "RPBE": 0.0, "range": "0.03 eV, of values near zero (0.03 eV without RPBE)", "signs": "too near zero to tell"}, "rates": {"about": "By transition-state theory, at kT/h over the highest in free energy of the top and the two sides, with no tunnelling, diffusion or count of equivalent paths. Where two fragments meet, a constant is per site, and is to be multiplied by both coverages. The adsorbate's atoms vibrate harmonically on a rigid slab, with imaginary modes and those under 50 cm⁻¹ raised to that, which understates the entropy of what is loosely bound.", "°C": [200, 300, 400], "forward": {"rev-vdW-DF2_zero_point_change_to_the_top_eV": -0.01, "rev-vdW-DF2_prefactor_over_the_top_at_300_°C_per_s": "3.9e+12", "log10_rate_constant_per_s": {"rev-vdW-DF2": [4.3, 5.7, 6.8], "r²SCAN+rVV10": [3.0, 4.7, 5.9], "optB88-vdW": [4.6, 6.0, 7.0], "RPBE": [3.4, 5.0, 6.2], "range": [1.6, 1.3, 1.1], "range_without_RPBE": [1.6, 1.3, 1.1]}}, "backward": {"rev-vdW-DF2_zero_point_change_to_the_top_eV": -0.01, "rev-vdW-DF2_prefactor_over_the_top_at_300_°C_per_s": "1.5e+12", "log10_rate_constant_per_s": {"rev-vdW-DF2": [4.1, 5.5, 6.5], "r²SCAN+rVV10": [2.9, 4.5, 5.7], "optB88-vdW": [4.1, 5.6, 6.5], "RPBE": [3.0, 4.6, 5.7], "range": [1.2, 1.1, 0.8], "range_without_RPBE": [1.2, 1.1, 0.8]}}}, "in_rev-vdW-DF2": {"apart": {"MoO2Cl*": "Mo to 2 Mo and 2 Si; Cl to 1 Mo; O to 1 Mo (×2)", "MoO2*": "Mo to 2 Mo and 2 Si; O to 1 Mo (×2)", "Cl*": "Cl to 1 Mo"}, "along_the_path": {"before": {"eV_against_the_top_on_the_structures_mesh": -0.7, "parting_Mo1–Cl2_Å": 2.6, "bonded": "Mo to 2 Mo and 2 Si; Cl to 1 Mo; O to 1 Mo (×2)"}, "top": {"eV_against_the_top_on_the_structures_mesh": 0.0, "parting_Mo1–Cl2_Å": 3.81, "bonded": "Mo to 2 Mo and 2 Si; Cl to 1 Mo; O to 1 Mo; O to 1 Mo and 1 Si"}, "after": {"eV_against_the_top_on_the_structures_mesh": -0.09, "parting_Mo1–Cl2_Å": 3.66, "bonded": "Mo to 2 Mo and 2 Si; Cl to 1 Mo; O to 1 Mo; O to 1 Mo and 1 Si"}}, "at_the_top": {"bonds_to_the_slab_Å": {"Mo1–Si(s)": [2.35, 2.39], "Mo1–Mo(s)": [2.82, 2.88], "Cl2–Mo(s)": [2.42], "O3–Mo(s)": [2.06], "O4–Mo(s)": [2.12], "O4–Si(s)": [2.12]}, "own_bonds_Å": {"Mo1–O3": 1.84, "Mo1–O4": 1.96}, "bader_charge_e": -1.76, "bader_charges_e": {"Mo1": 0.91, "Cl2": -0.58, "O3": -0.98, "O4": -1.11}, "work_function_eV": {"clean": 4.45, "with_it": 4.92}, "d_band_centre_of_the_bonded_atoms_when_clean_eV": -0.11, "largest_move_of_a_slab_atom_Å": 0.31, "wavenumbers_cm-1": "100i 63 73 136 171 239 249 257 346 402 522 675", "structure_Å": "Mo1 0.00 0.00 1.76; Cl2 1.40 -3.49 2.40; O3 1.79 0.38 2.00; O4 -1.37 -1.40 1.74; Si(s) -0.54 1.66 0.13; Si(s) 0.45 -1.19 -0.21; Mo(s) 2.11 0.99 0.07; Mo(s) -2.11 -0.51 -0.04; Mo(s) 1.31 -3.52 -0.02; Si(s) -1.36 -2.97 0.31"}}, "run_times": ["a search for a fragment's poses with the learned potential PET-MAD (88 atoms): 534 s on 16 vCPUs (AMD EPYC).", "a search for a step's saddles with the learned potential PET-MAD (88 atoms): 1,525 s on 16 vCPUs (Intel Xeon).", "rev-vdW-DF2 search for a saddle and its ends in our DFT code, with the learned potential PET-MAD choosing the steps, 2 runs (88 atoms): 190 to 1,608 s each on 16 vCPUs (AMD EPYC).", "rev-vdW-DF2 relaxation of a slab in our DFT code (84 atoms): 23 s on 16 vCPUs (AMD EPYC).", "rev-vdW-DF2 single point on a slab in our DFT code, with a search for lower electronic states, 3 runs (84 to 88 atoms): 35 to 324 s each on 16 vCPUs (AMD EPYC, Intel Xeon).", "r²SCAN+rVV10 single point on a slab in our DFT code, with a search for lower electronic states, 2 runs (84 to 88 atoms): 142 to 251 s each on 16 vCPUs (AMD EPYC, Intel Xeon).", "optB88-vdW single point on a slab in our DFT code, with a search for lower electronic states, 2 runs (84 to 88 atoms): 43 to 63 s each on 16 vCPUs (AMD EPYC, Intel Xeon).", "RPBE single point on a slab in our DFT code, with a search for lower electronic states, 2 runs (84 to 88 atoms): 43 to 101 s each on 16 vCPUs (AMD EPYC, Intel Xeon).", "searches for saddles and their ends with a learned potential, and not DFT (88 atoms): 32 s on one shared H100.", "rev-vdW-DF2 force constants of an adsorbate by finite differences in our DFT code (88 atoms): 290 s on 16 vCPUs (AMD EPYC)."]}